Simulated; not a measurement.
{"formula": "CaMg30SnO32", "space_group": "P4/mmm", "property": "orbital make-up of the electronic states", "method": {"name": "r²SCAN, with Löwdin's projections of the states", "program": "our DFT code", "known_error": "In our tests on 61 crystals, our DFT code and VASP agreed within 0.05 eV on a centre and 1 point on a share nine times in ten, but another choice of orbitals often changes a share by 10 to 60% of itself, and typically moves a centre by 0.1 eV, or by 0.3 for an early metal's d and 0.7 for a metal's p."}, "notes": ["Our DFT code projects the states on free atoms' orbitals, made orthogonal by Löwdin's method, and our own script averages over energy, so counts and shares are approximate.", "A shell's centre is the mean energy of the middle 80% of its filled states, over all its element's atoms, and its marks are the means around their 10% and 90% points. Its count includes its share of the bonds, so a formally empty shell has one too.", "What a shell has below the lowest energy that is counted, as in the 2s bands of N, O and F, is left out, so its count can be short.", "Energies are from the valence-band top, and states are counted down to −12 eV, or −17 for Sn 5s. A shell may have gaps between its marks, so its centre is a mean and needn't be a level. Weight in a distant band can pull a mark far out, and the centre too.", "The shares of the highest filled and the lowest empty state are means over any states that are degenerate with them. Those within 0.3 eV can differ, since a flatter band nearby can outweigh that state.", "The empty d shell of Ca is projected on for the shares, and not for the counts.", "The d shell of Ca is wide enough to take in part of the neighbours' states, so its weight in the filled states can be too high.", "These states are calculated without spin–orbit coupling, which would split Sn 5p.", "The remaining notes are on the crystal's structure and ground state.", "The gap in r²SCAN is typically 20 to 30% too narrow, by our tests."], "caution": "Some of these results are doubtful; see the notes after them.", "structure": {"cell": {"a": 8.539, "c": 8.537}, "sites": [["Ca", "1a", 0, 0, 0], ["Mg", "1b", 0, 0, 0.5], ["Mg", "1d", 0.5, 0.5, 0.5], ["Mg", "2e", 0, 0.5, 0.5], ["Mg", "2f", 0, 0.5, 0], ["Mg", "4j", 0.2488, 0.2488, 0], ["Mg", "4k", 0.2498, 0.2498, 0.5], ["Mg", "8s", 0.2527, 0, 0.2536], ["Mg", "8t", 0.2459, 0.5, 0.2548], ["Sn", "1c", 0.5, 0.5, 0], ["O", "2g", 0, 0, 0.2628], ["O", "2h", 0.5, 0.5, 0.2709], ["O", "4i", 0, 0.5, 0.2557], ["O", "4l", 0.26, 0, 0], ["O", "4m", 0.2511, 0, 0.5], ["O", "4n", 0.2309, 0.5, 0], ["O", "4o", 0.2471, 0.5, 0.5], ["O", "8r", 0.2502, 0.2502, 0.2499]], "relaxed_in": "r²SCAN", "starting_structure": "a calculated one from the Materials Project"}, "values": {"filled_shells": {"Sn 5s": {"electrons_per_atom": 1.7, "centre_eV": -4.74, "lower_mark_eV": -9.3, "upper_mark_eV": 0.0}, "Sn 5p": {"electrons_per_atom": 1.1, "centre_eV": -6.64, "lower_mark_eV": -7.4, "upper_mark_eV": -4.9}, "O 2p": {"electrons_per_atom": 5.5, "centre_eV": -5.12, "lower_mark_eV": -7.0, "upper_mark_eV": -3.9}}, "shares_within_0.3_eV_of_the_valence_band_top_percent": {"O 2p": 48, "Sn 5s": 40, "the rest": 12}, "shares_within_0.3_eV_of_the_conduction_band_bottom_percent": {"O 2p": 8, "Sn 5s": 5, "Sn 5p": 3, "the rest": 83}, "shares_of_the_highest_filled_state_percent": {"O 2p": 50, "Sn 5s": 41, "the rest": 10}, "shares_of_the_lowest_empty_state_percent": {"Sn 5s": 8, "O 2p": 5, "the rest": 87}}, "ground_state": {"method": "r²SCAN", "program": "our DFT code", "energy_above_hull_meV_per_atom": 83, "magnetic_order": "none"}, "notes_on_the_results": {"notes": ["The rest of the states lies in shells that aren't named, such as most elements' outer s, or in no orbital, as between the atoms. At the conduction-band bottom it is so large that the named shells are a poor description. Most metals' empty p shells aren't projected on, so their neighbours' counts and shares take in part of that weight.", "The remaining notes are on the crystal's structure and ground state.", "Learned potentials relaxed some other structures of this formula and put them higher, and DFT didn't calculate them, so one may still be lower."]}, "run_times": {"this_property": ["Our DFT code, r²SCAN single point with density of states, 2 runs (64 atoms, 3×3×3 k-mesh, 7×7×7 k-mesh for the density of states): 2.2 min each on 16 vCPUs (Intel Xeon).", "Of these, the runs added for the analysis of the shells (methods run: r²SCAN) used 35 vCPU-minutes.", "Of these, the runs added for the analysis of the band edges (methods run: r²SCAN) used 35 vCPU-minutes.", "A calculation may also rest on runs that weren't added for it."]}}